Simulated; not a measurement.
{"formula": "Ca5Ga2N4", "space_group": "Cmce", "property": "Bader charges", "method": {"name": "r²SCAN, with Bader's analysis of the density", "program": "our DFT code", "known_error": "In our tests on over 100 crystals, our DFT code's and VASP's mean charges of an element differed by 0.01 e in the median, and by about 0.3 e at most, in perchlorates, where our DFT code's match a calculation with all the electrons."}, "notes": ["Sites are numbered by element in the order of the structure's list, and are given only where an element's atoms differ by 0.05 e or more.", "A Bader charge is not an oxidation state: in a salt it's usually smaller, and in an alloy it also counts how the atoms share the space.", "Our own script averages the atoms' charges, and gives any maximum of the density on a bond between two like atoms of a non-metal or metalloid to those atoms.", "Electrons between the atoms, as in an electride, count as an atom's unless the density has a maximum there.", "The remaining notes are on the crystal's structure and ground state.", "r²SCAN can give a metal moments that are too large, or that the real one lacks, and can choose the wrong order."], "structure": {"cell": {"a": 4.845, "b": 11.107, "c": 14.264}, "sites": [["Ca", "4a", 0, 0, 0], ["Ca", "8f", 0, 0.1157, 0.3267], ["Ca", "8f", 0, 0.2283, 0.5802], ["Ga", "8f", 0, 0.0929, 0.808], ["N", "8f", 0, 0.0794, 0.1572], ["N", "8f", 0, 0.1943, 0.9191]], "relaxed_in": "r²SCAN", "starting_structure": "a calculated one from the Materials Project"}, "values": {"mean_charges_e": {"Ca": 1.39, "Ga": 0.41, "N": -1.88}, "charges_of_unlike_sites_e": {"Ca1": 1.3, "Ca2": 1.42, "Ca3": 1.42}, "mean_basin_volumes_Å3": {"Ca": 14.1, "Ga": 20.3, "N": 18.6}, "electrons_outside_the_atoms_per_formula_unit": 0.26}, "ground_state": {"method": "r²SCAN", "program": "our DFT code", "energy_above_hull_meV_per_atom": 0, "magnetic_order": "ferromagnetic", "kind_of_order_is_decided_in_this_method": false}, "notes_on_the_results": {"notes": ["The density has maxima away from the nuclei, whose 0.26 electrons per formula unit belong to no atom.", "The basins leave out 3% of the cell, where the density is under 0.001 electrons per bohr³ or belongs to no atom."]}, "run_times": {"this_property": ["Our DFT code, r²SCAN single point with Bader charges (22 atoms, 240 k-points, spin-polarised): 45 s on 16 vCPUs (AMD EPYC)."]}}